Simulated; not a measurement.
{"formula": "InGeTaS5", "space_group": "P-1", "property": "refractive index and optical absorption", "method": {"name": "r²SCAN by independent particles, moved to HSE06's gap, without excitons, local fields, phonons or spin–orbit coupling", "program": "dft", "known_error": "In our tests on 54 crystals with direct gaps over 1.2 eV, it missed the refractive index measured below the gap by 3% on average, while Abbe numbers were about a quarter too high, and absorption near the edge was often only half the measured."}, "notes": ["Local fields would lower the index and the absorption most for light polarised perpendicular to its layers. In our tests on four layered semiconductors, that index less the one within the layers was 0.2 to 0.6 too high, so a large birefringence may be half the real one, and a small one many times too small or of the wrong sign."], "caution": "The crystal's structure or ground state is in some doubt; see the notes after the results.", "structure": {"cell": {"a": 6.913, "b": 6.981, "c": 8.851, "alpha": 79.92, "beta": 73.06, "gamma": 76.56}, "sites": [["In", "2i", -0.0186, 0.4563, 0.2108], ["Ge", "2i", 0.2065, 0.9798, 0.8817], ["Ta", "2i", 0.4765, 0.7614, 0.4977], ["S", "2i", 0.1146, 0.9399, 0.1496], ["S", "2i", 0.2485, 0.0635, 0.4978], ["S", "2i", 0.2588, 0.5596, 0.4692], ["S", "2i", 0.3797, 0.2238, 0.7979], ["S", "2i", 0.3863, 0.6973, 0.7942]], "relaxed_in": "r²SCAN", "starting_structure": "a calculated one from the Open Quantum Materials Database"}, "values": {"refractive_index_at_long_wavelengths": 2.98, "electronic_permittivity": 8.88, "refractive_index_at_589_nm": 3.46, "refractive_index_at_589_nm_by_polarisation": {"at 41° from c": 2.81, "at 11° from b": 3.44, "at 52° from c": 4.07}, "birefringence_at_long_wavelengths": 0.643, "birefringence_at_589_nm": 1.259, "abbe_number": null, "onset_of_direct_absorption_at_1_per_μm_eV": 1.31, "onset_above_band_gap_eV": 0.53, "onset_of_direct_absorption_at_10_per_μm_eV": 1.8, "direct_absorption_at_589_nm_per_μm": 16, "efficiency_of_an_ideal_solar_cell_0.5_μm_thick_by_direct_absorption_percent": 17.0}, "ground_state": {"method": "r²SCAN", "program": "dft", "energy_above_hull_meV_per_atom": 97, "magnetic_order": "none"}, "notes_on_the_results": {"notes": ["Every transition is moved up by 0.34 eV, which makes the least direct gap 0.98 eV, as in HSE06. The band gap in HSE06 is 0.78 eV, and without phonons nothing is absorbed between the two.", "The transition across r²SCAN's least direct gap, at Γ, is weak: its Kane energy 2|p|²/m is 0.12 eV, as a mean over polarisations. The first transition at that point whose mean Kane energy is 1 eV or more lies 0.53 eV higher.", "Direct absorption that is under 1 per μm, but can still matter in a thick piece, begins at the least direct gap of 0.98 eV.", "Some polarisation reaches 1 per μm at 1.17 eV, and at 1.82 eV all of them do, a spread of 0.65 eV. The first polarisation lies at 38° from c and the last at 31° from c, 34° apart. In between, the strongest absorption falls back to 1.8 per μm, at 1.36 eV.", "Up to 8 eV, the mean ε₂, smoothed by 0.1 eV, has peaks of 8.5 at 2.9 eV and 8.6 at 6.0 eV.", "Light of 589 nm lies above the direct gap, so the index there is the real part of a complex one, which we haven't tested and which can change fast with the wavelength. The mean index doesn't rise from 656 nm to 486, where it is 3.57 and 3.13, so it has no Abbe number.", "Sunlight (AM1.5G) offers 56.0 mA/cm² above the band gap of 0.78 eV, of which a film 500 nm thick on a mirror, with no reflection at its front, absorbs 38.1 by direct transitions. With only the radiative loss of a perfect absorber with that gap, a film's efficiency would be 17.0%.", "The onsets share the error of HSE06's gap. In our tests on 27 semiconductors to which it gave under 1 eV, HSE06 missed the measured gap by 0.2 eV on average.", "The remaining notes are on the crystal's structure and ground state.", "The crystal's relaxation moved far from the starting structure.", "In r²SCAN, a gap as narrow as this crystal's is often half the real one, or less."]}, "run_times": {"this_property": ["HSE06 single point with band energies (16 atoms, 48 k-points, bands at 5 k-points): 25 s on 32 vCPUs (AMD EPYC).", "HSE06 single point (16 atoms, 48 k-points): 18 s on 32 vCPUs (AMD EPYC).", "r²SCAN single point with independent-particle optics (16 atoms, 90 k-points, 153 bands, k·p interpolation between the k-points): 50 s on 16 vCPUs (AMD EPYC).", "r²SCAN single point with independent-particle optics (16 atoms, 90 k-points, 1 k-point for the optics, 34 empty bands): 17 s on 16 vCPUs (AMD EPYC).", "Together these used 41 vCPU-minutes."]}}